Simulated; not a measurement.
{"formula": "C", "space_group": "Fd-3m", "property": "point defect", "of": {"defect": "Sn on C's site"}, "method": {"name": "DD-RSH-CAM supercell at one k-point, with the atoms relaxed from where r²SCAN left them after a search in PBEsol, and corrected for its size", "program": "VASP 6.6.1, with our DFT code for the band gap and the permittivities, and pydefect 0.10.1 for the correction", "known_error": "This sort of defect wasn't checked systematically, but donors' levels deeper than 0.1 eV were 0.4 eV from measured ones on average, and anion vacancies' 0.2 eV; those tests had no relaxation in the hybrid. This method failed a later check on impurities of many sorts, though it would have passed without the cases in Ge. It missed 6 of 24 measured levels, and we allowed at most a fifth. With each missed one put at a band edge, it was off by 19% of the gap on average, and a guess of mid-gap by 28%. That leaves out 82 more, which it hadn't settled or hadn't been run for. Of the 17 in hosts other than Ge it missed 3, and was off by 14%, against that guess's 25%."}, "notes": ["VASP then relaxed the perfect cell and five of the defect's structures in DD-RSH-CAM, on the same lattice. The perfect cell's atoms hardly moved. The valence-band top is the perfect cell's highest level, moved by r²SCAN's step from its k-point to the true top, and the gap of 5.6 eV is DD-RSH-CAM's by our DFT code. DD-RSH-CAM's share of exact exchange falls from 100% at short range to 17% at long range, which is the inverse of the crystal's electronic permittivity, and is half way between at 0.3 Å.", "Only the nearest neighbours are listed, so longer bonds may be left out.", "The remaining notes are on the crystal's structure and ground state.", "A real form can lie above another if it is made at high pressure or temperature. DFT can also misrank two forms, as r²SCAN puts rutile above anatase, and hcp Co above bcc.", "The gap in r²SCAN is typically 20 to 30% too narrow, by our tests."], "caution": "Some of these results are doubtful; see the notes after them.", "values": {"host_band_gap_eV": 5.57, "stable_charges": [1, 0], "transition_levels": [{"charges": "+1/0", "above_valence_band_eV": 0.44, "below_conduction_band_eV": 5.14}], "capture_of_a_carrier": {"charge_before": 1, "captures": "electron", "zero_phonon_line_eV": 5.14, "relaxation_energy_eV": 0.18, "mean_phonon_energy_meV": 149, "huang_rhys_factor": 1.2, "classical_barrier_to_nonradiative_capture_eV": 35.14, "emission_peak_if_radiative_eV": 4.96, "emission_width_at_300_K_eV": 0.38}}, "structure": {"origin_choice": 2, "cell": {"a": 3.56}, "sites": [["C", "8a", 0.125, 0.125, 0.125]], "relaxed_in": "r²SCAN", "starting_structure": "a measured one from the Crystallography Open Database"}, "ground_state": {"method": "r²SCAN", "program": "our DFT code", "energy_above_hull_meV_per_atom": 113, "magnetic_order": "none"}, "notes_on_the_results": {"notes": ["Charges from +4 to −2 were calculated, in a supercell of 128 atoms whose images lie 10.1 Å apart. There, at one mean-value k-point, away from Γ, VASP relaxed 21 defect structures with PBEsol, and then, with r²SCAN, the best at each charge that the defect held. A relaxation stops, often at its first step in the second functional, once it is predicted to gain under 4 meV more in the first or 8 meV in the second, and that gain is counted. One that runs out of steps may have up to 50 meV left. The size correction (after Kumagai and Oba) uses a static permittivity of 5.8.", "With r²SCAN, VASP also ran the states that are stable or nearly so in a larger supercell, of 280 atoms whose images lie 12.8 Å apart, but at a charge of +1, a carrier that was held in the first cell didn't stay localised there. So they all keep the first cell's energies, of which that state's is less sure than usual.", "As the Fermi level rises through the gap, the defect's charge goes from +1 to 0. (+1/0) lies 0.44 eV above the valence-band top and 5.14 eV below the conduction-band bottom. No negative state was found to be stable in the gap.", "Counting from the valence-band top, the study from r²SCAN's energies, in HSE06's gap of 5.3 eV, has (+1/0) at 0.57 eV. That puts (+1/0) 4.73 eV below HSE06's conduction-band bottom.", "At a charge of 0, it has 4 C at 1.87 Å, where C had 4 C at 1.54 Å. At a charge of +1, with one unpaired electron and 50% of the atoms' spin on one Sn and two C, it has 4 C at 1.87 to 1.90 Å, where C had 4 C at 1.54 Å.", "The defect's own relaxation in DD-RSH-CAM gained 0.03 eV at +4, 0.02 eV at +3, 0.02 eV at +2, 0.01 eV at +1 and 0.00 eV at 0.", "At a charge of +1 the defect can capture an electron from the conduction-band bottom, which frees 5.14 eV. The atoms then move, by 0.3 amu^½ Å in mass-weighted distance, and give 0.18 eV to phonons, so the emission peaks at 4.96 eV. By the forces that set off that motion, the phonons' mean energy is 149 meV, and so the Huang–Rhys factor is 1.2. That makes the band 0.38 eV wide at half its height in the cold, and 0.38 eV at 300 K. The two states' parabolas cross 35.1 eV up, which is the classical barrier to capture without light. Any error in DD-RSH-CAM's gap passes into these energies. Stiff modes rule the phonons' mean energy, so the Huang–Rhys factor is a lower bound. This hybrid's light wasn't checked against measurement.", "The functionals r²SCAN, HSE06 and DD-RSH-CAM agree that this defect can turn positive (a donor level), and that it is stable at a charge of +1 and 0. A level counts here however deep it is, and needn't dope the crystal. The one level that can be compared is (+1/0): r²SCAN, HSE06 and DD-RSH-CAM put it 11%, 5% and 8% of the way up their gaps, and differ by 6% of the gap. These results aren't independent: each hybrid starts from r²SCAN's structures and spins and tries no other charge, and r²SCAN takes HSE06's band edges.", "Across a series of dopants on C's site in this crystal, r²SCAN, HSE06 and DD-RSH-CAM agree on the trend of the levels that all three give as values. Among 16 dopants, 226 pairs of those levels have the same charges and lie at least 5% of the gap apart in some functional, and all three put 226 of these pairs in the same order. That leaves out any level that one of them doesn't settle, on which they may agree less. On whether a dopant can turn positive, negative, both or neither anywhere in the gap, they agree for 14 of the 15 whose stable charges all three give.", "The remaining notes are on the crystal's structure and ground state.", "Another structure of this formula, a measured one (COD 1200018) in space group R-3m, whose strongest bonds, judged by their lengths, form layers, lies 113 meV per atom below the crystal."]}, "run_times": {"this_property": ["Our DFT code, r²SCAN DFPT permittivity and Born charges with their ground state (2 atoms, 9×9×9 k-mesh, further k-points of its own for the field's response): 3 s on 4 vCPUs (Intel Xeon 6975P-C).", "Our DFT code, RPA@r²SCAN dielectric matrix at one q-point with its ground state (2 atoms, 3×3×3 k-mesh, 101 empty bands, 150 eV screening cutoff): 1 s on 4 vCPUs (AMD EPYC).", "Our DFT code, DD-RSH-CAM single point (2 atoms, 432 k-points): 1 s on 16 vCPUs (AMD EPYC).", "Our DFT code, DD-RSH-CAM's screened stand-in single point with band energies (2 atoms, 432 k-points, bands at 2 k-points): 2 s on 16 vCPUs (AMD EPYC).", "Our DFT code, r²SCAN single point (2 atoms, 9×9×9 k-mesh): 3 s on 4 vCPUs (AMD EPYC).", "Our DFT code, HSE06 single point with band energies (2 atoms, 432 k-points, bands at 2 k-points): 3 s on 16 vCPUs (Intel Xeon).", "Our DFT code, r²SCAN single point with band energies (2 atoms, 12×12×12 k-mesh, bands at 4 k-points): 2 s on 4 vCPUs (AMD EPYC).", "Our DFT code, r²SCAN DFPT Γ-point phonons, permittivity and Born charges with their ground state (2 atoms, 9×9×9 k-mesh, further k-points of its own for the field's response): 4 s on 4 vCPUs (AMD EPYC).", "pydefect, finite-size charge corrections, 28 runs: 1 to 3 s each on 4 vCPUs (AMD EPYC), summing to 66 s.", "Its runs, timed or not, include those on the perfect crystal, and the semilocal search for the defect's structures."]}}